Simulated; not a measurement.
{"formula": "Ni2RuRh2", "space_group": "P-3m1", "property": "electric field gradients and quadrupole couplings", "method": {"name": "r²SCAN", "program": "our DFT code", "known_error": "In our tests on 74 crystals, none a known magnet or with a U, 83 quadrupole couplings lay typically 10% from the measured ones, but small ones can be far off, and in four salts with nearly degenerate d orbitals Fe's Mössbauer splittings were mostly 1.6 to 3 times too large."}, "notes": ["The gradients are for atoms at rest. Vzz is the tensor's principal value of largest size. A coupling is the size of eQVzz/h, for the isotope's tabulated quadrupole moment Q (Stone, IAEA, INDC(NDS)-0833, 2021).", "The gradient at Ni is less sure than the known error says. In our repeats of gradients over 0.3 × 10²¹ V/m² that passed our other checks, our DFT code's and VASP's sizes differed by over a quarter at 17 of 48 sites of Ni and 12 of 44 of Ir, against 4% of all others.", "The gradients are those of the magnetic state, whose order, uneven filling of the orbitals or slight distortion can give a site a gradient or an asymmetry that the structure's symmetry forbids. Where it makes a site's atoms differ, the largest is given. An NQR line leaves out the hyperfine field of that order, which would split it.", "The remaining notes are on the crystal's structure and ground state.", "r²SCAN can give a metal moments that are too large, or that the real one lacks, and can choose the wrong order."], "caution": "Some of these results are doubtful; see the notes after them.", "structure": {"cell": {"a": 2.638, "c": 10.491}, "sites": [["Ni", "2d", "1/3", "2/3", 0.4082], ["Ru", "1a", 0, 0, 0], ["Rh", "2d", "1/3", "2/3", 0.7927]], "relaxed_in": "r²SCAN", "starting_structure": "a calculated one from the Alexandria database"}, "values": {"sites": {"Ni": {"Vzz_1e21_V_per_m2": 0.12, "asymmetry": 0.0, "Vzz_axis": "along c", "isotope": "61Ni", "quadrupole_coupling_size_MHz": 0.481, "highest_NQR_line_MHz": 0.241}, "Ru": {"Vzz_1e21_V_per_m2": 1.61, "asymmetry": 0.0, "isotope": "101Ru", "quadrupole_coupling_size_MHz": 17.9, "highest_NQR_line_MHz": 5.36}, "Rh": {"Vzz_1e21_V_per_m2": 0.68, "asymmetry": 0.0}}}, "ground_state": {"method": "r²SCAN", "program": "our DFT code", "energy_above_hull_meV_per_atom": 98, "magnetic_order": "antiferromagnetic"}, "notes_on_the_results": {"notes": ["By Löwdin's projections, Ni's d orbitals hold 8.77 electrons, and dxy + dx²−y² − (dxz + dyz)/2 − dz² is +0.04, with z along the axis of Vzz. These counts move charge from anions to cations, so they compare only between sites with like neighbours, and to about 0.03 electron. A positive imbalance makes Vzz more positive, but uneven p orbitals, which aren't counted, often outweigh it.", "At Ru and Rh, a coarser mesh of k-points may change the gradient by up to a quarter, or by 0.04 × 10²¹ V/m² where it is small."]}, "run_times": {"this_property": ["Our DFT code, r²SCAN single point with electric field gradients, 2 runs (10 atoms, spin-polarised): 23 s (1,521 k-points) and 47 s (3,844 k-points) on 16 vCPUs (AMD EPYC).", "Our DFT code, r²SCAN single point (10 atoms, 900 k-points, spin-polarised): 18 s on 16 vCPUs (AMD EPYC).", "Together these used 23 vCPU-minutes."]}}